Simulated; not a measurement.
{"formula": "Rb4PbO3", "space_group": "Pbca", "property": "band gap", "method": {"name": "HSE06, without phonons or spin–orbit coupling, but for the values that name the coupling", "program": "dft", "known_error": "In our tests on 150 semiconductors to which it gave 1 to 4 eV, HSE06 missed the measured gap by 0.3 eV on average, and was up to about 1 eV too narrow in ionic ones."}, "notes": ["HSE06's band edges were sought on its k-mesh, at points where the ground state's bands lie at or near their edges, and where its own levels pointed to a narrower gap. So a place that symmetry doesn't fix is usually taken from those bands, and is only rough.", "The change that spin–orbit coupling makes to the gap is from HSE06 made self-consistent with it.", "Coordinates of k are in the reciprocal axes of the conventional cell."], "values": {"band_gap_eV": 3.18, "gap_type": "indirect", "valence_top_at": "Γ", "conduction_bottom_at": "near k = (0.29, 0, 0)", "least_direct_gap_eV": 3.22, "least_direct_gap_at": "Γ", "band_gap_with_spin_orbit_eV": 3.18, "least_direct_gap_with_spin_orbit_eV": 3.22}, "structure": {"cell": {"a": 6.802, "b": 11.917, "c": 19.752}, "sites": [["Rb", "8c", 0.0449, 0.1184, 0.2017], ["Rb", "8c", 0.1269, 0.6718, 0.653], ["Rb", "8c", 0.2292, 0.1895, 0.4438], ["Rb", "8c", 0.2483, 0.0569, 0.0353], ["Pb", "8c", 0.1113, 0.5645, 0.8476], ["O", "8c", 0.0373, 0.5987, 0.1574], ["O", "8c", 0.043, 0.1451, 0.5683], ["O", "8c", 0.1225, 0.0152, 0.9005]], "relaxed_in": "r²SCAN", "starting_structure": "a measured one from the Crystallography Open Database"}, "ground_state": {"method": "r²SCAN", "program": "dft", "energy_above_hull_meV_per_atom": 0, "band_gap_eV": 2.65, "band_gap_with_spin_orbit_eV": 2.65, "magnetic_order": "none"}, "notes_on_the_results": {"notes": ["At their nearest, the two edges' k-points lie 0.27 Å⁻¹ apart."]}, "run_times": {"this_property": ["HSE06 single point with band energies, 2 runs (64 atoms, 4 k-points): 68 s (bands at 1 k-point) and 2.5 min (bands at 8 k-points) on 32 vCPUs (Intel Xeon).", "HSE06+SOC single point with band energies (64 atoms, 4 k-points, bands at 1 k-point): 7.2 min on 32 vCPUs (Intel Xeon).", "Together these used 5.8 vCPU-hours."]}}